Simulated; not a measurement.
{"material": "amorphous SiO₂/largely crystalline HfO₂ with an oxide layer of 75% Mg and 25% Ga", "family": "dipole layers between amorphous silica and largely crystalline hafnia", "design": {"dopant": "Ga", "codopant": "Mg", "share": 75}, "added_cations_1e14_per_cm2": {"Ga": 1.81, "Mg": 5.44}, "method": "Learned potentials made this structure. NEP89 quenched the two films, and PET-MAD relaxed them, and then, with every mass set to 25 u, melted the middle of the stack at 5000 K, held it at 3200 K for 4.5 ps, cooled it to 1400 K in 9 ps and then to 100 K, and relaxed it. r²SCAN at 500 eV (PAW, Γ point, dipole correction) then relaxed it for up to 12 steps, towards 0.12 eV/Å. Atoms tagged 0 stayed where the potentials put them, and those tagged 2 moved as one body. The undoped stacks' and crystalline oxides' values were calculated beforehand in the DFT code, with the same PAW files. A threshold shift is the vacuum step of a blank, which is the same stack with a layer of HfO₂, less this stack's.", "check_against_measurements": "This method missed its check: for six elements, differences between mean shifts were 0.32 V off, where 0.25 was allowed and predicting no change gives 0.44. That supports a large change's direction, and not its size. The other quantities are unchecked. No measured shift was compared for Ga.", "limits": "There is no silicon channel, gate metal or fixed charge, and the layer was put at the interface by hand. The potentials have no explicit long-range electrostatics. PET-MAD's energies favour large dipoles more than r²SCAN's do, so it probably exaggerates differences between layers. The slab's free faces can set its gap. The melt's height is fixed by an assumed volume for each oxide, which the added thickness mostly repeats.", "note": "This is one small glass. Its step scatters from glass to glass by 0.6 to 1.2 V, depending on the layer, so only the mean of many is a prediction. A state's shares are as the DFT code divides it among the atoms, and another division would give other shares.", "zero_of_the_shifts": "The blank only adds HfO₂ to HfO₂, which should shift nothing, yet its vacuum step lies 0.26 ± 0.05 V from that of the stack with no layer, for an unknown cause. So the zero of these shifts is unsure by about that much, and those from the blank were mostly more negative than the measured ones. This layer's mean shift is negative from the blank and positive from the stack with no layer, so the calculation doesn't show which way it moves a threshold.", "threshold_shift_of_all_cells_V": {"mean": -0.257, "standard_error": 0.077, "cells": 128, "mean_from_the_stack_with_no_layer": 0.007}, "r2SCAN": {"vacuum_step_hafnia_less_silica_eV": -0.746, "slab_gap_eV": 4.501, "highest_filled_state_shares": {"Si": 0.0, "O": 0.95, "Hf": 0.04, "Mg": 0.0, "Ga": 0.0}, "lowest_empty_state_shares": {"Si": 0.07, "O": 0.58, "Hf": 0.22, "Mg": 0.09, "Ga": 0.04}, "threshold_shift_V": -1.167, "largest_force_left_eV_per_angstrom": 0.043, "dopants": {"Ga": {"effective_coordination_number": 4.18, "oxygen_bond_angstrom": 1.847, "share_of_its_oxygens_on_Si": 0.5, "share_of_its_oxygens_on_Hf": 0.5}, "Mg": {"effective_coordination_number": 3.97, "oxygen_bond_angstrom": 2.005, "share_of_its_oxygens_on_Si": 0.68, "share_of_its_oxygens_on_Hf": 0.41}}, "Si_O_Si_bridges": 41, "oxygens_on_one_Si": 14, "O_O_bonds": 0}, "structure_from_the_learned_potentials": {"cell_angstrom": [10.5, 10.5, 28.0], "elements": "Si Si O O O O Si Si O Si Si Si O O Si O O O O O Si Si Si O Si Si O O Si Si O Si O O O O O Si Si O O O O O O O O O O O Si O Si O O O Si O O O Si O O O O O O O O Si Si O O O O O O O O Hf Hf O Hf Hf O O Hf O O Hf Hf O O O Hf O O O O O O O Hf O O Hf Hf Hf Hf O O Hf Hf O O O Hf Hf O O O O O O Hf O O Hf Hf O O O O Hf O O Hf O O O Hf O Hf O O Mg O O O Mg Mg O Ga O O Mg Mg O Mg Ga O", "tags": "01010001011101111101010101100000111011110001101110110101101000011001101012222211222222211221121212121111111222211221222111212212121221111122111111111111111111111", "positions_angstrom": [[0.085, 1.847, 6.269], [0.98, 8.152, 9.333], [5.733, 1.923, 8.932], [0.652, 1.388, 11.132], [9.48, 2.924, 5.638], [9.494, 8.159, 6.209], [8.336, 3.964, 6.265], [0.778, 10.361, 11.709], [6.788, 7.422, 5.979], [4.018, 4.358, 11.087], [6.897, 1.084, 9.646], [9.332, 10.41, 14.253], [6.843, 3.628, 5.69], [2.894, 5.458, 11.634], [3.644, 10.026, 12.538], [2.575, 4.658, 14.042], [5.248, 5.357, 10.593], [8.654, 8.73, 10.516], [8.656, 5.58, 6.16], [9.44, 1.362, 14.944], [0.212, 9.227, 6.56], [10.412, 2.813, 11.47], [4.4, 2.756, 8.536], [9.125, 2.452, 12.397], [8.275, 7.118, 6.641], [8.721, 7.341, 9.786], [1.12, 9.167, 10.647], [4.267, 8.167, 5.198], [3.259, 9.254, 5.948], [3.869, 7.798, 8.316], [1.657, 8.867, 5.837], [5.261, 3.991, 5.951], [4.444, 3.531, 12.411], [7.862, 6.18, 10.641], [0.877, 6.476, 13.328], [4.216, 2.88, 5.326], [4.468, 0.499, 13.492], [3.857, 8.177, 14.769], [6.735, 5.311, 11.404], [3.65, 3.383, 9.844], [1.594, 2.156, 5.72], [10.28, 0.24, 6.073], [2.362, 7.375, 8.744], [4.729, 7.986, 9.679], [9.966, 10.165, 12.687], [8.092, 7.309, 8.261], [8.36, 1.456, 9.13], [4.216, 6.617, 14.991], [7.045, 1.151, 11.306], [3.715, 9.208, 7.518], [7.518, 2.447, 12.261], [6.126, 8.669, 11.658], [5.203, 6.975, 5.877], [7.171, 3.76, 11.381], [8.313, 3.641, 7.845], [2.387, 8.807, 15.086], [5.387, 9.296, 10.395], [0.012, 2.103, 7.87], [10.353, 7.004, 9.609], [4.516, 6.73, 7.316], [3.172, 1.799, 5.997], [5.078, 5.465, 5.251], [3.427, 1.845, 7.608], [4.109, 10.158, 10.978], [9.904, 3.441, 10.056], [3.462, 0.288, 5.44], [4.916, 3.97, 7.563], [2.071, 10.395, 12.715], [6.367, 10.075, 9.392], [9.313, 2.744, 8.739], [1.662, 5.207, 12.807], [0.502, 9.185, 8.178], [3.152, 4.17, 17.121], [4.53, 4.062, 20.99], [2.053, 2.306, 22.747], [4.862, 5.811, 22.801], [10.112, 2.304, 22.802], [2.053, 5.809, 22.748], [3.072, 0.51, 17.124], [9.712, 5.745, 17.464], [3.419, 9.308, 21.274], [7.302, 9.31, 22.746], [6.007, 7.557, 22.376], [0.756, 4.054, 22.377], [4.53, 0.559, 20.99], [2.002, 7.559, 20.789], [0.755, 7.555, 22.376], [5.704, 7.559, 17.262], [4.254, 2.969, 15.195], [0.758, 0.554, 22.377], [8.67, 9.307, 21.274], [1.372, 2.132, 15.439], [5.976, 5.786, 18.999], [9.782, 0.556, 20.989], [4.531, 2.398, 17.386], [7.252, 7.555, 20.789], [0.631, 4.316, 16.616], [2.053, 9.307, 22.747], [0.643, 5.759, 18.891], [7.304, 5.81, 22.749], [0.666, 2.415, 18.482], [3.13, 9.376, 19.156], [7.173, 3.974, 18.628], [8.378, 2.216, 19.098], [5.697, 4.146, 17.13], [1.783, 7.543, 18.656], [1.807, 4.069, 18.677], [3.418, 5.811, 21.275], [6.005, 0.557, 22.377], [4.861, 9.308, 22.801], [7.3, 2.307, 22.746], [4.477, 9.327, 17.542], [9.649, 9.179, 17.333], [10.113, 5.805, 22.799], [2.002, 4.058, 20.791], [5.928, 9.397, 18.924], [8.669, 2.305, 21.275], [8.669, 5.806, 21.274], [4.859, 2.311, 22.802], [0.637, 9.217, 18.798], [3.176, 2.347, 19.054], [8.652, 3.971, 17.102], [9.78, 4.053, 20.99], [5.899, 2.32, 18.857], [3.419, 2.31, 21.274], [7.252, 0.557, 20.79], [0.341, 0.421, 17.076], [6.004, 4.059, 22.378], [10.155, 2.378, 16.589], [7.25, 4.059, 20.791], [8.473, 5.738, 19.113], [2.002, 0.56, 20.789], [9.78, 7.556, 20.987], [7.092, 7.557, 18.699], [8.474, 7.411, 17.17], [4.921, 9.187, 15.459], [7.131, 0.585, 18.621], [3.206, 5.777, 19.134], [4.531, 7.56, 20.988], [10.112, 9.305, 22.801], [1.721, 0.556, 18.663], [0.469, 7.384, 16.882], [4.577, 5.901, 17.558], [8.472, 9.28, 19.124], [6.725, 2.347, 13.645], [4.637, 4.952, 14.071], [8.074, 10.443, 16.899], [3.251, 7.598, 17.336], [5.632, 0.69, 16.983], [1.791, 0.18, 15.554], [6.59, 10.312, 15.434], [3.884, 8.454, 13.066], [2.288, 3.671, 15.513], [7.796, 9.995, 13.932], [6.139, 5.838, 12.831], [7.854, 9.534, 12.012], [0.809, 7.688, 14.865], [10.112, 9.281, 15.148], [4.899, 7.149, 11.944], [4.892, 2.219, 13.661], [0.813, 3.934, 12.2]]}, "structure_after_r2SCAN": {"cell_angstrom": [10.5, 10.5, 28.0], "elements": "Si Si O O O O Si Si O Si Si Si O O Si O O O O O Si Si Si O Si Si O O Si Si O Si O O O O O Si Si O O O O O O O O O O O Si O Si O O O Si O O O Si O O O O O O O O Si Si O O O O O O O O Hf Hf O Hf Hf O O Hf O O Hf Hf O O O Hf O O O O O O O Hf O O Hf Hf Hf Hf O O Hf Hf O O O Hf Hf O O O O O O Hf O O Hf Hf O O O O Hf O O Hf O O O Hf O Hf O O Mg O O O Mg Mg O Ga O O Mg Mg O Mg Ga O", "tags": "01010001011101111101010101100000111011110001101110110101101000011001101012222211222222211221121212121111111222211221222111212212121221111122111111111111111111111", "positions_angstrom": [[0.085, 1.847, 6.269], [1.0, 8.127, 9.302], [5.733, 1.923, 8.932], [0.881, 1.277, 11.051], [9.48, 2.924, 5.638], [9.494, 8.159, 6.209], [8.336, 3.964, 6.265], [0.982, 10.27, 11.674], [6.788, 7.422, 5.979], [4.228, 4.211, 11.05], [6.91, 1.053, 9.607], [9.614, 10.166, 14.207], [6.843, 3.628, 5.69], [3.195, 5.346, 11.66], [3.831, 9.85, 12.508], [2.829, 4.383, 13.972], [5.46, 5.146, 10.456], [8.798, 8.678, 10.46], [8.656, 5.58, 6.16], [9.748, 1.096, 14.929], [0.212, 9.227, 6.56], [10.624, 2.688, 11.389], [4.4, 2.756, 8.536], [9.354, 2.285, 12.326], [8.275, 7.118, 6.641], [8.809, 7.287, 9.738], [1.263, 9.075, 10.616], [4.267, 8.167, 5.198], [3.259, 9.254, 5.948], [3.869, 7.798, 8.316], [1.657, 8.867, 5.837], [5.261, 3.991, 5.951], [4.703, 3.302, 12.294], [8.018, 6.087, 10.565], [1.131, 6.265, 13.251], [4.216, 2.88, 5.326], [4.683, 0.272, 13.486], [4.151, 7.906, 14.654], [6.93, 5.154, 11.288], [3.636, 3.328, 9.837], [1.594, 2.156, 5.72], [10.28, 0.24, 6.073], [2.362, 7.375, 8.744], [4.784, 7.913, 9.648], [10.182, 10.052, 12.625], [8.092, 7.309, 8.261], [8.363, 1.453, 9.086], [4.493, 6.351, 14.79], [7.146, 1.054, 11.264], [3.715, 9.208, 7.518], [7.751, 2.328, 12.181], [6.291, 8.53, 11.553], [5.203, 6.975, 5.877], [7.44, 3.63, 11.272], [8.313, 3.641, 7.845], [2.705, 8.538, 15.032], [5.514, 9.201, 10.34], [0.012, 2.103, 7.87], [10.416, 6.935, 9.518], [4.516, 6.73, 7.316], [3.172, 1.799, 5.997], [5.078, 5.465, 5.251], [3.427, 1.845, 7.608], [4.271, 10.076, 10.956], [10.011, 3.368, 10.04], [3.462, 0.288, 5.44], [4.916, 3.97, 7.563], [2.266, 10.242, 12.694], [6.422, 10.036, 9.312], [9.313, 2.744, 8.739], [1.931, 5.002, 12.769], [0.502, 9.185, 8.178], [3.584, 3.83, 17.026], [5.048, 3.666, 20.856], [2.572, 1.91, 22.614], [5.381, 5.415, 22.667], [10.631, 1.908, 22.668], [2.572, 5.413, 22.614], [3.488, 0.152, 17.008], [10.17, 5.391, 17.356], [3.938, 8.912, 21.14], [7.821, 8.914, 22.612], [6.526, 7.161, 22.242], [1.274, 3.658, 22.243], [5.048, 0.163, 20.857], [2.52, 7.163, 20.655], [1.273, 7.159, 22.242], [6.15, 7.191, 17.128], [4.581, 2.71, 15.088], [1.277, 0.159, 22.243], [9.189, 8.911, 21.14], [1.745, 1.807, 15.354], [6.457, 5.411, 18.87], [10.301, 0.16, 20.856], [4.967, 2.038, 17.28], [7.771, 7.159, 20.655], [1.061, 3.965, 16.545], [2.572, 8.911, 22.614], [1.115, 5.404, 18.781], [7.822, 5.414, 22.615], [1.15, 2.049, 18.401], [3.602, 8.988, 19.03], [7.634, 3.599, 18.494], [8.878, 1.81, 18.916], [6.144, 3.773, 17.009], [2.245, 7.175, 18.536], [2.267, 3.711, 18.581], [3.937, 5.415, 21.141], [6.523, 0.162, 22.243], [5.38, 8.912, 22.667], [7.818, 1.911, 22.612], [4.914, 8.944, 17.443], [10.094, 8.813, 17.227], [10.631, 5.409, 22.665], [2.521, 3.662, 20.657], [6.387, 9.006, 18.815], [9.188, 1.909, 21.142], [9.188, 5.41, 21.14], [5.378, 1.915, 22.669], [1.111, 8.848, 18.682], [3.667, 1.982, 18.932], [9.086, 3.628, 16.987], [10.298, 3.658, 20.857], [6.372, 1.954, 18.731], [3.938, 1.914, 21.14], [7.77, 0.161, 20.656], [0.739, 0.07, 16.989], [6.523, 3.663, 22.244], [10.552, 2.045, 16.552], [7.768, 3.663, 20.658], [8.954, 5.358, 18.994], [2.521, 0.164, 20.656], [10.299, 7.161, 20.853], [7.553, 7.189, 18.567], [8.912, 7.031, 17.046], [5.273, 8.845, 15.338], [7.576, 0.205, 18.51], [3.692, 5.401, 19.021], [5.049, 7.164, 20.854], [10.631, 8.909, 22.667], [2.164, 0.184, 18.55], [0.9, 7.048, 16.769], [5.038, 5.522, 17.462], [8.953, 8.893, 19.002], [6.986, 2.254, 13.574], [4.919, 4.698, 13.934], [8.455, 10.0, 16.79], [3.695, 7.212, 17.203], [6.038, 0.312, 16.906], [2.188, -0.097, 15.463], [6.958, 9.892, 15.413], [4.08, 8.267, 12.962], [2.668, 3.345, 15.433], [8.071, 9.777, 13.873], [6.318, 5.662, 12.701], [8.0, 9.427, 11.966], [1.126, 7.436, 14.77], [10.408, 8.989, 15.025], [5.056, 6.969, 11.821], [5.18, 1.975, 13.546], [1.083, 3.774, 12.087]]}, "run_times": ["melt and quench of 2 cells with the learned potential PET-MAD, 64 runs (161 atoms): 2,047 to 5,762 s each on 4 vCPUs (AMD EPYC, Intel Xeon).", "r²SCAN relaxation, 128 runs (161 atoms): 95 to 1,109 s each on 16 vCPUs (AMD EPYC, Intel Xeon).", "HSE06 single point, 4 runs (161 atoms): 437 to 727 s each on 16 vCPUs (AMD EPYC, Intel Xeon)."]}